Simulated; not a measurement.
{"formula": "V7Cr", "space_group": "I4/mmm", "property": "Bader charges", "method": {"name": "r²SCAN, with Bader's analysis of the density", "program": "our DFT code", "known_error": "In our tests on over 100 crystals, our DFT code's and VASP's mean charges of an element differed by 0.01 e in the median, and by about 0.3 e at most, in perchlorates, where our DFT code's match a calculation with all the electrons."}, "notes": ["Sites are numbered by element in the order of the structure's list, and are given only where an element's atoms differ by 0.05 e or more.", "A Bader charge is not an oxidation state: in a salt it's usually smaller, and in an alloy it also counts how the atoms share the space.", "Our own script averages the atoms' charges, and gives any maximum of the density on a bond between two like atoms of a non-metal or metalloid to those atoms.", "Electrons between the atoms, as in an electride, count as an atom's unless the density has a maximum there.", "The remaining notes are on the crystal's structure and ground state.", "r²SCAN puts the magnetic metals Cr, Fe and Co too low in energy beside many of their compounds, so one that has been made can seem unstable, most of all where that element is among its competing phases."], "caution": "The crystal's structure or ground state is in some doubt; see the notes after the results.", "structure": {"cell": {"a": 4.186, "c": 11.874}, "sites": [["V", "2a", 0, 0, 0], ["V", "4e", 0, 0, 0.2489], ["V", "8g", 0, 0.5, 0.1218], ["Cr", "2b", 0, 0, 0.5]], "relaxed_in": "r²SCAN", "starting_structure": "a calculated one from the Alexandria database"}, "values": {"mean_charges_e": {"V": 0.1, "Cr": -0.69}, "charges_of_unlike_sites_e": {"V1": 0.1, "V2": 0.02, "V3": 0.14}, "mean_basin_volumes_Å3": {"V": 12.8, "Cr": 14.7}}, "ground_state": {"method": "r²SCAN", "program": "our DFT code", "energy_above_hull_meV_per_atom": 17, "magnetic_order": "antiferromagnetic", "kind_of_order_is_decided_in_this_method": false}, "notes_on_the_results": {"notes": ["The remaining notes are on the crystal's structure and ground state.", "The magnetic order is undecided, since the lowest states are too close to rank with confidence. DFT often gives a metal weak moments that the real one lacks, so this one's may not be real."]}, "run_times": {"this_property": ["Our DFT code, r²SCAN single point with Bader charges (8 atoms, 864 k-points, spin-polarised): 2.4 min on 4 vCPUs (AMD EPYC)."]}}